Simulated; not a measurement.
{"formula": "Sr3CoRu2O9", "space_group": "P-3m1", "property": "orbital make-up of the electronic states", "method": {"name": "r²SCAN+U (U = 2.3 eV on Co), with Löwdin's projections of the states", "program": "our DFT code", "known_error": "In our tests on eleven compounds of Cr to Ni, VASP's U, which acts on other orbitals than our DFT code's, gave the d states 1 to 9 points more of the valence edge, in one made the lowest empty state another band's, and moved the d states' centre up by up to 0.4 eV and the anion's p down by up to 0.6 in the five where those were compared, while another choice of orbitals often changes a share by 10 to 60% of itself."}, "notes": ["Our DFT code projects the states on free atoms' orbitals, made orthogonal by Löwdin's method, and our own script averages over energy, so counts and shares are approximate.", "A shell's centre is the mean energy of the middle 80% of its filled states, over all its element's atoms, and its marks are the means around their 10% and 90% points. Its count includes its share of the bonds, so a formally empty shell has one too.", "What a shell has below the lowest energy that is counted, as in the 2s bands of N, O and F, is left out, so its count can be short.", "Energies are from the valence-band top, and states are counted down to −12 eV. A shell may have gaps between its marks, so its centre is a mean and needn't be a level. Weight in a distant band can pull a mark far out, and the centre too.", "The U lowers the filled states of the shell that it acts on and raises the empty ones, so these figures depend on its size.", "The shares of the highest filled and the lowest empty state are means over any states that are degenerate with them. Those within 0.3 eV can differ, since a flatter band nearby can outweigh that state.", "The rest of the states lies in shells that aren't named, such as most elements' outer s, or in no orbital, as between the atoms. Most metals' empty p shells aren't projected on, so their neighbours' counts and shares take in part of that weight.", "The empty d shell of Sr is projected on for the shares, and not for the counts.", "The d shell of Sr is wide enough to take in part of the neighbours' states, so its weight in the filled states can be too high.", "The remaining notes are on the crystal's structure and ground state.", "r²SCAN+U can choose the wrong magnetic order, or give one to a crystal that really has none."], "caution": "The crystal's structure or ground state is in some doubt; see the notes after the results.", "structure": {"cell": {"a": 5.566, "c": 6.826}, "sites": [["Sr", "1a", 0, 0, 0], ["Sr", "2d", "1/3", "2/3", 0.3393], ["Co", "1b", 0, 0, 0.5], ["Ru", "2d", "1/3", "2/3", 0.8303], ["O", "3e", 0.5, 0, 0], ["O", "6i", 0.171, 0.829, 0.6729]], "relaxed_in": "r²SCAN+U (U = 2.3 eV on Co)", "starting_structure": "a calculated one from the Alexandria database"}, "values": {"filled_shells": {"Co 3d": {"electrons_per_atom": 7.1, "centre_eV": -3.16, "lower_mark_eV": -5.9, "upper_mark_eV": -0.5}, "Ru 4d": {"electrons_per_atom": 5.6, "centre_eV": -4.53, "lower_mark_eV": -6.9, "upper_mark_eV": -0.5}, "O 2p": {"electrons_per_atom": 5.1, "centre_eV": -3.2, "lower_mark_eV": -6.2, "upper_mark_eV": -0.9}}, "shares_within_0.3_eV_of_the_valence_band_top_percent": {"O 2p": 50, "Ru 4d": 26, "Co 3d": 20, "Sr 4d": 2, "the rest": 1}, "shares_within_0.3_eV_of_the_conduction_band_bottom_percent": {"Ru 4d": 59, "O 2p": 26, "Co 3d": 7, "Sr 4d": 4, "the rest": 3}, "shares_of_the_highest_filled_state_percent": {"O 2p": 50, "Co 3d": 24, "Ru 4d": 23, "Sr 4d": 2, "the rest": 1}, "shares_of_the_lowest_empty_state_percent": {"Ru 4d": 55, "O 2p": 27, "Co 3d": 13, "Sr 4d": 2, "the rest": 3}}, "ground_state": {"method": "r²SCAN+U", "program": "our DFT code", "energy_above_hull_meV_per_atom": 0, "magnetic_order": "antiferromagnetic"}, "notes_on_the_results": {"notes": ["The remaining notes are on the crystal's structure and ground state.", "The electrons with a U may settle in several states, and this is the lowest that a search found in this cell.", "The crystal has moments on Ru, which has no U, and in our tests on such compounds the gap in r²SCAN+U was typically a third of HSE06's.", "The ground state leaves out spin–orbit coupling, which is strong on Ru, and can change or remove the moments, and with them the order and any gap."]}, "run_times": {"this_property": ["Our DFT code, r²SCAN+U single point with density of states, 2 runs (30 atoms, 108 k-points, 576-point k-mesh for the density of states, spin-polarised): 1.7 to 2.0 min each on 16 vCPUs (AMD EPYC).", "Of these, the runs added for the analysis of the shells (methods run: r²SCAN+U) used 33 vCPU-minutes.", "Of these, the runs added for the analysis of the band edges (methods run: r²SCAN+U) used 28 vCPU-minutes.", "A calculation may also rest on runs that weren't added for it."]}}